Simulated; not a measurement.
{"formula": "NaLi2BiBr6", "space_group": "R3", "property": "spin–orbit splittings at the band edges", "method": {"name": "r²SCAN with spin–orbit coupling", "program": "dft", "known_error": "In our tests on 11 semiconductors with no atom heavier than tellurium, r²SCAN's split-off energies were typically 5% under the measured ones (in Carrier and Wei, arXiv:cond-mat/0403409), while its gaps are usually too narrow, and its spin splittings have had only one test against measurement (Sakano et al., arXiv:1205.3005)."}, "notes": ["The bands, and so the gap, were made self-consistent with spin–orbit coupling, with no atom moved.", "Coordinates of k are in the reciprocal axes of the conventional cell.", "The remaining notes are on the crystal's structure and ground state.", "Without spin–orbit coupling, the gap in r²SCAN+rVV10 of a compound of Pb, Bi or Po can be far wider than the real one, as it is in PbTe and Bi₂Te₃.", "With spin–orbit coupling a gap in r²SCAN+rVV10 is usually too narrow, so it needn't be nearer the real one than the gap without."], "structure": {"cell": {"a": 7.037, "c": 19.166}, "sites": [["Na", "3a", 0, 0, 0], ["Li", "3a", 0, 0, 0.1938], ["Li", "3a", 0, 0, 0.7034], ["Bi", "3a", 0, 0, 0.51], ["Br", "9b", 0.0321, 0.3422, 0.7717], ["Br", "9b", 0.0422, 0.7039, 0.2717]], "relaxed_in": "r²SCAN+rVV10", "starting_structure": "a calculated one from the Alexandria database"}, "values": {"r²SCAN_gap_without_the_coupling_eV": 3.67, "r²SCAN_gap_with_the_coupling_eV": 2.63, "valence_top_at": "near k = (0.28, −0.19, 0.12)", "conduction_bottom_at": "near k = (0, 0, 0.37)", "valence_spin_splitting_meV": 120, "conduction_spin_splitting_meV": 58, "conduction_spin_splitting_coefficient_α_eV_Å": 0.27}, "ground_state": {"method": "r²SCAN+rVV10", "program": "dft", "energy_above_hull_meV_per_atom": 13, "magnetic_order": "none"}, "notes_on_the_results": {"notes": ["Without the coupling, the conduction edge at the zone-boundary point k = (0, 0, 1.5) has three levels within 652 meV. With it, the second pair of levels there lies 1.55 eV higher than the first, and the third 2.03 eV higher. The closest fit to one threefold level has a split-off energy of 1.70 eV. That doesn't count as a value, since levels so far apart may be unrelated, and fit by chance.", "Without the coupling, the valence edge isn't a threefold level that lies clear of the other bands, so it gets no split-off energy.", "Spins at the valence edge: the band's two branches lie 116 meV apart. The edge is a valley away from the k-points at which time reversal makes them meet, so it has no linear coefficient. Of such points the band comes nearest to the edge at Γ, 181 meV lower, near which its branches part by 2αk, with α of 0.64 eV Å across [0 0 1] and next to nothing along it.", "Spins at the conduction edge: the band's two branches lie 58 meV apart. The edge lies 0.123 Å⁻¹ from Γ, where time reversal makes them meet, and 18 meV lower than the band there. Near Γ they part by 2αk, with a linear coefficient α of 0.27 eV Å along [0 0 1] and 0.19 across it. The spins point towards the point or away from it, in a radial pattern, one way where k lies along [0 0 1] and the other way where it lies across that. Their component along any one axis makes up at most 33% of their squared length, with each direction of k weighted by its splitting squared. Rashba's pattern makes up 0% of the spins' squared length, with the same weights."]}, "run_times": {"this_property": ["r²SCAN single point, 2 runs (10 atoms): 9 s (50 k-points) and 30 s (162 k-points) on 4 vCPUs (Intel Xeon).", "r²SCAN single point with band energies, 3 runs (10 atoms, 50 k-points): from 23 s (bands at 41 k-points) to 24 s (bands at 40 k-points) on 4 vCPUs (Intel Xeon), summing to 70 s.", "r²SCAN+SOC single point with band energies (10 atoms, 50 k-points, with a search for the band edges over many further k-points): 33 s on 16 vCPUs (Intel Xeon).", "Together these used 16 vCPU-minutes."]}}